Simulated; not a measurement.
{"material": "ZrO2, as a (111) film at +3% biaxial strain", "series": ["Fluorite oxides, in a cell of 32 formula units, as a (111) film at +3% strain: the host changes", "ZrO2, in a cell of 32 formula units, as a film at +3% strain: the film's plane changes", "ZrO2, in a cell of 32 formula units, as a (111) film: the strain changes"], "method": "Plane-wave PAW DFT in our DFT code, with static nuclei, in a neutral periodic cell of 32 formula units, Zr32O64. Structures were searched with the learned potential PET-MAD, which also proposed the steps, and relaxed on r²SCAN+rVV10's forces at the k-point (¼, ¼, ¼). Values in r²SCAN, PBEsol and LDA are each relaxed again in that functional, on its own lattice, and HSE06's are single points on the r²SCAN+rVV10 structures. Energies, gaps and charges are taken on four k-points that include Γ, after a search for lower electronic states, which also tries spin in the main method, and in the others if the gap is narrow. A gap is between the last filled and the first empty level there, a defect's included. The smooth cutoff is centred at 570 eV, or 510 eV in HSE06. The film is a bulk cell with no surfaces, whose plane is held at this strain from the same composition's stress-free polar phase (positive is tensile). It can stretch and shear out of that plane. The polar phase's long axis is a, its polar and spacer layers alternate along b, and its polar axis is c. Space groups are those of the pure oxides. Each phase was tested for a plateau by relaxing its atoms further, towards 0.001 eV/Å, and then its cell if they moved, and any fall of over 0.5 meV per formula unit was kept. Coordinations are Hoppe's effective ones, with their weighted bond lengths. Each rival phase is clamped to the same plane, in the lowest of the orientations that fit it best. The polar phase has the film's named orientation, and is listed again in its own lowest one, which is the fair match for its rivals. Lattices are in the first one's axes. The other methods keep the main one's orientations, which needn't be their lowest, as the functionals differ in how far they favour a denser one. A phase that wasn't found may last in an orientation that fits less well. Two cells' levels are lined up by the mean electrostatic potential at their O atoms. There is no vibrational, surface or interface energy.", "known_errors": ["The checks against measurements give mean differences, for r²SCAN+rVV10 unless another method is named. Our marks were set beforehand. A value's is in brackets, and changes between compositions or stresses have to be within 50% of their size, with 80% going the right way.", "The polar phase's lattice constants, against measured ones of HfO2 with Ce, Y or Zr and of ZrO2: 0.6% off on 16 values (mark 1%). This met our marks.", "The HSE06 gap, against a film of Hf0.5Zr0.5O2: 6% too high on 1 value (mark 10%). This met our marks.", "The tetragonal phase's energy over the monoclinic's at 0 K, against the heats of that change in hot HfO2 and ZrO2: 28% too high on 2 values (mark 30%); the change is 98% off. This missed our marks.", "Whether the dopants with which one lab found a high remanent polarisation (Y, La, Sr, Ba, Nd, Sm and Er) favour polar over monoclinic HfO2, at 6.25%, more than those with a low one (Al, Ga, In, Mg, Co and Ni): 42 of 42 pairs go the right way. This met our marks. The order within either group wasn't tested.", "Which way HfO2's phases move with more Y, Sr, Ba, Mg or Ce, against experiment: 5 of 6 go the right way. This met our marks. The wrong one is Mg's.", "Other dopants weren't checked, nor the effects of vacancies or strain.", "VASP's r²SCAN+rVV10 differs by 6% on 23 energies (of 36 meV per formula unit on average).", "In undoped crystals, on 33 energies (of 47 meV per formula unit on average), the differences from the RPA are 6% for r²SCAN+rVV10, 33% for r²SCAN, 13% for PBEsol, 35% for LDA and 50% for HSE06.", "A doped cell's stress-free phases are searched twice, the second time harder. So a lower form may remain.", "Another quasi-random arrangement of the dopants changed 84 energies between phases by 24% on average, and 28 meV per formula unit at most."], "energy_over_the_polar_phase_meV_per_formula_unit": {"monoclinic (P2₁/c)": {"r²SCAN+rVV10": -46.4, "r²SCAN": -49.0, "PBEsol": -54.2, "LDA": -50.2, "HSE06": -51.0, "methods_agree_on_the_sign": "yes"}, "antipolar orthorhombic (Pbca)": {"r²SCAN+rVV10": 6.6, "r²SCAN": 13.7, "PBEsol": 7.1, "LDA": 2.3, "HSE06": 17.6, "methods_agree_on_the_sign": "yes"}, "best-oriented polar": {"r²SCAN+rVV10": 0.0, "r²SCAN": 0.0, "PBEsol": 0.0, "LDA": 0.0, "HSE06": 0.0, "methods_agree_on_the_sign": "too close to tell"}}, "lowest_of_these": {"r²SCAN+rVV10": "monoclinic", "r²SCAN": "monoclinic", "PBEsol": "monoclinic", "LDA": "monoclinic", "HSE06": "monoclinic"}, "changes": {"from": "ZrO2, as a (111) film at 0% biaxial strain", "the monoclinic (P2₁/c) phase's energy over that of the polar phase in the film's named orientation, in meV per formula unit": {"methods_agree_on_the_sign": "yes", "note": "In the other case a cell that this rests on has partly collapsed towards another phase or variant."}, "the antipolar orthorhombic (Pbca) phase's energy over that of the polar phase in the film's named orientation, in meV per formula unit": {"r²SCAN+rVV10": 19.8, "r²SCAN": 22.9, "PBEsol": 17.7, "LDA": 15.0, "HSE06": 24.0, "methods_agree_on_the_sign": "yes"}, "the best-oriented polar phase's energy over that of the polar phase in the film's named orientation, in meV per formula unit": {"r²SCAN+rVV10": 0.0, "r²SCAN": 0.0, "PBEsol": 0.0, "LDA": 0.0, "HSE06": 0.0, "methods_agree_on_the_sign": "too close to tell"}, "the polar phase's gap, in eV": {"r²SCAN+rVV10": -0.02, "r²SCAN": 0.01, "PBEsol": 0.0, "LDA": -0.05, "HSE06": -0.02, "methods_agree_on_the_sign": "too close to tell"}, "the polar phase's last filled and first empty levels, in eV": {"HSE06": [-0.01, -0.03]}}, "phases": {"polar orthorhombic (Pca2₁)": {"search": "PET-MAD relaxed 1 start, of which 1 kept this phase, and r²SCAN+rVV10 refined 1.", "r²SCAN+rVV10": {"a_b_c_A": [5.344, 5.125, 5.13], "angles_deg": [92.2, 92.1, 91.9], "volume_per_cation_site_A3": 35.05, "by_element": {"Zr": {"coordination": 6.5, "bond_A": 2.153, "bader_charge_e": 2.69}, "O": {"coordination": 3.3, "bond_A": 2.154, "bader_charge_e": -1.35}}, "mean_anion_shifts_from_fluorite_A": {"tetragonal_along_a": 0.376, "polar_along_c": 0.239, "antipolar_along_c": 0.239}, "mean_stress_in_the_plane_GPa": 8.2}, "r²SCAN": {"a_b_c_A": [5.361, 5.137, 5.142], "angles_deg": [92.2, 92.1, 91.9]}, "PBEsol": {"a_b_c_A": [5.327, 5.114, 5.116], "angles_deg": [92.2, 92.1, 91.9]}, "LDA": {"a_b_c_A": [5.281, 5.079, 5.077], "angles_deg": [92.2, 92.2, 92.0]}, "gap_eV": {"r²SCAN+rVV10": 4.38, "r²SCAN": 4.41, "PBEsol": 3.87, "LDA": 3.85, "HSE06": 5.5}}, "monoclinic (P2₁/c)": {"search": "PET-MAD relaxed 3 starts, of which 3 kept this phase, and r²SCAN+rVV10 refined 2.", "r²SCAN+rVV10": {"a_b_c_A": [5.16, 5.363, 4.997], "angles_deg": [95.9, 91.3], "volume_per_cation_site_A3": 34.38, "by_element": {"Zr": {"coordination": 6.7, "bond_A": 2.146, "bader_charge_e": 2.68}, "O": {"coordination": 3.4, "bond_A": 2.143, "bader_charge_e": -1.34}}, "mean_stress_in_the_plane_GPa": 1.0}, "r²SCAN": {"a_b_c_A": [5.181, 5.372, 5.01], "angles_deg": [91.0, 95.8, 91.3]}, "PBEsol": {"a_b_c_A": [5.148, 5.355, 4.981], "angles_deg": [95.9, 91.3]}, "LDA": {"a_b_c_A": [5.1, 5.322, 4.944], "angles_deg": [96.0, 91.3]}, "gap_eV": {"r²SCAN+rVV10": 4.38, "r²SCAN": 4.37, "PBEsol": 3.81, "LDA": 3.82, "HSE06": 5.48}, "last_filled_and_first_empty_levels'_shifts_from_the_polar_phase_eV": {"HSE06": [-0.19, -0.2]}}, "antipolar orthorhombic (Pbca)": {"search": "PET-MAD relaxed 6 starts, of which 6 kept this phase, and r²SCAN+rVV10 refined 4.", "r²SCAN+rVV10": {"a_b_c_A": [5.327, 5.109, 5.14], "angles_deg": [92.2, 92.2], "volume_per_cation_site_A3": 34.9, "by_element": {"Zr": {"coordination": 6.8, "bond_A": 2.169, "bader_charge_e": 2.69}, "O": {"coordination": 3.4, "bond_A": 2.169, "bader_charge_e": -1.35}}, "mean_stress_in_the_plane_GPa": 10.9}, "r²SCAN": {"a_b_c_A": [5.339, 5.122, 5.154], "angles_deg": [92.2, 92.2]}, "PBEsol": {"a_b_c_A": [5.314, 5.099, 5.126], "angles_deg": [92.2]}, "LDA": {"a_b_c_A": [5.273, 5.063, 5.086], "angles_deg": [92.2, 92.2]}, "gap_eV": {"r²SCAN+rVV10": 4.11, "r²SCAN": 4.1, "PBEsol": 3.59, "LDA": 3.61, "HSE06": 5.23}, "last_filled_and_first_empty_levels'_shifts_from_the_polar_phase_eV": {"HSE06": [-0.03, -0.3]}}, "tetragonal (P4₂/nmc)": {"search": "PET-MAD relaxed 2 starts, of which 2 kept this phase, and r²SCAN+rVV10 refined 1.", "not_found": "In r²SCAN+rVV10 it distorted past our own limits for counting it as that phase. It ended 0.28 Å rms from the pure tetragonal phase, with 0 atoms over 0.7 Å from its sites, and 33% of the way to the polar phase. That end lies at +3.1 meV per formula unit from the polar phase."}, "best-oriented polar": {"search": "PET-MAD relaxed 4 starts, of which 4 kept this phase, and r²SCAN+rVV10 refined 2.", "r²SCAN+rVV10": {"a_b_c_A": [5.344, 5.125, 5.13], "angles_deg": [92.2, 92.1, 91.9], "volume_per_cation_site_A3": 35.05, "by_element": {"Zr": {"coordination": 6.5, "bond_A": 2.153, "bader_charge_e": 2.69}, "O": {"coordination": 3.3, "bond_A": 2.154, "bader_charge_e": -1.35}}, "mean_stress_in_the_plane_GPa": 8.2}, "r²SCAN": {"a_b_c_A": [5.361, 5.137, 5.141], "angles_deg": [92.2, 92.1, 91.9]}, "PBEsol": {"a_b_c_A": [5.327, 5.114, 5.116], "angles_deg": [92.2, 92.1, 91.9]}, "LDA": {"a_b_c_A": [5.281, 5.079, 5.077], "angles_deg": [92.2, 92.2, 92.0]}, "gap_eV": {"r²SCAN+rVV10": 4.38, "r²SCAN": 4.41, "PBEsol": 3.87, "LDA": 3.85, "HSE06": 5.5}, "last_filled_and_first_empty_levels'_shifts_from_the_polar_phase_eV": {"HSE06": [0.0, 0.0]}}, "non-polar orthorhombic (Pbcn)": {"not_found": "It wasn't found without stress, so it wasn't tried as a film."}}, "r²SCAN+rVV10_structure_of_the_polar_phase": {"cell_A": [[10.684, -0.18, -0.214], [-0.174, 10.246, -0.214], [-0.174, -0.18, 10.257]], "fractional_positions": {"Zr": "0.0147 0.0105 0.9995; 0.0147 0.0105 0.4995; 0.9872 0.2444 0.2536; 0.9872 0.2444 0.7536; 0.0147 0.5105 0.9995; 0.0147 0.5105 0.4995; 0.9872 0.7444 0.2536; 0.9872 0.7444 0.7536; 0.2341 0.0032 0.2486; 0.2341 0.0032 0.7486; 0.2640 0.2420 0.9983; 0.2640 0.2420 0.4983; 0.2341 0.5032 0.2486; 0.2341 0.5032 0.7486; 0.2640 0.7420 0.9983; 0.2640 0.7420 0.4983; 0.5147 0.0105 0.9995; 0.5147 0.0105 0.4995; 0.4872 0.2444 0.2536; 0.4872 0.2444 0.7536; 0.5147 0.5105 0.9995; 0.5147 0.5105 0.4995; 0.4872 0.7444 0.2536; 0.4872 0.7444 0.7536; 0.7341 0.0032 0.2487; 0.7341 0.0032 0.7486; 0.7640 0.2420 0.9983; 0.7640 0.2420 0.4983; 0.7341 0.5032 0.2486; 0.7341 0.5032 0.7486; 0.7640 0.7420 0.9983; 0.7640 0.7420 0.4983", "O": "0.1434 0.1371 0.1248; 0.1111 0.1373 0.3741; 0.1434 0.1371 0.6248; 0.1111 0.1373 0.8741; 0.0675 0.4018 0.1689; 0.1779 0.4011 0.4199; 0.0675 0.4018 0.6689; 0.1779 0.4011 0.9199; 0.1434 0.6371 0.1248; 0.1111 0.6373 0.3741; 0.1434 0.6371 0.6248; 0.1111 0.6373 0.8741; 0.0675 0.9018 0.1689; 0.1779 0.9011 0.4199; 0.0675 0.9018 0.6689; 0.1779 0.9011 0.9199; 0.3920 0.1094 0.1250; 0.3616 0.1072 0.3761; 0.3920 0.1094 0.6250; 0.3616 0.1072 0.8761; 0.3195 0.3438 0.1742; 0.4275 0.3435 0.4234; 0.3195 0.3438 0.6742; 0.4275 0.3435 0.9234; 0.3920 0.6094 0.1250; 0.3616 0.6072 0.3761; 0.3920 0.6094 0.6250; 0.3616 0.6072 0.8761; 0.3195 0.8438 0.1742; 0.4275 0.8435 0.4234; 0.3195 0.8438 0.6742; 0.4275 0.8435 0.9234; 0.6434 0.1371 0.1248; 0.6111 0.1373 0.3741; 0.6434 0.1371 0.6248; 0.6111 0.1373 0.8741; 0.5675 0.4018 0.1689; 0.6779 0.4011 0.4199; 0.5675 0.4018 0.6689; 0.6779 0.4011 0.9199; 0.6434 0.6371 0.1248; 0.6111 0.6373 0.3741; 0.6434 0.6371 0.6248; 0.6111 0.6373 0.8741; 0.5676 0.9018 0.1689; 0.6779 0.9011 0.4199; 0.5675 0.9018 0.6689; 0.6779 0.9011 0.9199; 0.8920 0.1094 0.1250; 0.8616 0.1072 0.3761; 0.8920 0.1094 0.6250; 0.8616 0.1072 0.8761; 0.8195 0.3438 0.1742; 0.9275 0.3435 0.4234; 0.8195 0.3438 0.6742; 0.9275 0.3435 0.9234; 0.8920 0.6094 0.1250; 0.8616 0.6072 0.3761; 0.8920 0.6094 0.6250; 0.8616 0.6072 0.8761; 0.8195 0.8438 0.1742; 0.9275 0.8435 0.4234; 0.8195 0.8438 0.6742; 0.9275 0.8435 0.9234"}}, "run_times": ["one phase's search with PET-MAD, and its r²SCAN+rVV10 relaxations in our DFT code, 5 runs (96 atoms): 53 to 155 s each on 4 vCPUs (AMD EPYC).", "tighter r²SCAN+rVV10 relaxations of the phases in our DFT code, 6 runs (96 atoms): 43 to 324 s each on 8 vCPUs (AMD EPYC, Intel Xeon).", "one phase's r²SCAN+rVV10 relaxations in our DFT code as a clamped film, with starts and steps from PET-MAD, 5 runs (96 atoms): 96 to 298 s each on 4 vCPUs (AMD EPYC).", "r²SCAN+rVV10 single points in our DFT code, with a search for lower electronic states and Bader charges (96 atoms): 808 s on 16 vCPUs (Intel Xeon).", "the phases, bands and saddle relaxed again in r²SCAN, in our DFT code, with steps from PET-MAD (96 atoms): 1,701 s on 8 vCPUs (Intel Xeon).", "tighter r²SCAN relaxations of the phases in our DFT code (96 atoms): 338 s on 8 vCPUs (Intel Xeon).", "r²SCAN single points in our DFT code, with a search for lower electronic states (96 atoms): 384 s on 16 vCPUs (Intel Xeon).", "the phases, bands and saddle relaxed again in PBEsol, in our DFT code, with steps from PET-MAD (96 atoms): 727 s on 8 vCPUs (AMD EPYC).", "tighter PBEsol relaxations of the phases in our DFT code (96 atoms): 152 s on 8 vCPUs (Intel Xeon).", "PBEsol single points in our DFT code, with a search for lower electronic states (96 atoms): 74 s on 16 vCPUs (AMD EPYC).", "the phases, bands and saddle relaxed again in LDA, in our DFT code, with steps from PET-MAD (96 atoms): 2,898 s on 8 vCPUs (Intel Xeon).", "tighter LDA relaxations of the phases in our DFT code (96 atoms): 347 s on 8 vCPUs (Intel Xeon).", "LDA single points in our DFT code, with a search for lower electronic states (96 atoms): 139 s on 16 vCPUs (Intel Xeon).", "HSE06 single points in our DFT code, with a search for lower electronic states (96 atoms): 2,856 s on 16 vCPUs (Intel Xeon 6975P-C).", "r²SCAN+rVV10 single points in our DFT code, with a search for lower electronic states (96 atoms): 172 s on 8 vCPUs (AMD EPYC).", "HSE06 single points in our DFT code, with a search for lower electronic states (96 atoms): 60 s on one H100."]}